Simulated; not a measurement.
{"formula": "Hf2IrGa", "space_group": "P2_1/m", "property": "electric field gradients and quadrupole couplings", "method": {"name": "r²SCAN", "program": "dft", "known_error": "These runs use's own PAW data, which differ from the ground state's."}, "notes": ["The gradients are for atoms at rest. Vzz is the tensor's principal value of largest size. A coupling is the size of eQVzz/h, for the isotope's tabulated quadrupole moment Q (Stone, IAEA, INDC(NDS)-0833, 2021). A site's number counts its element's sites in the structure's order.", "Spin–orbit coupling is left out, which can move the gradients at and beside Hf and Ir. In our tests it moved some heavy elements' by next to nothing, and Bi's in Bi₂Se₃ by over half."], "caution": "Some of these results are doubtful; see the notes after them.", "structure": {"cell": {"a": 5.433, "b": 4.225, "c": 6.901, "beta": 110.45}, "sites": [["Hf", "2e", 0.1936, 0.25, 0.4349], ["Hf", "2e", 0.2348, 0.25, 0.9165], ["Ir", "2e", 0.6524, 0.25, 0.2936], ["Ga", "2e", 0.6828, 0.25, 0.7838]], "relaxed_in": "r²SCAN", "starting_structure": "a calculated one from the Alexandria database"}, "values": {"sites": {"Hf1": {"Vzz_1e21_V_per_m2": -7.81, "asymmetry": 0.28, "isotope": "177Hf", "quadrupole_coupling_size_MHz": 636, "highest_NQR_line_MHz": 135}, "Hf2": {"Vzz_1e21_V_per_m2": -7.13, "asymmetry": 0.03, "isotope": "177Hf", "quadrupole_coupling_size_MHz": 581, "highest_NQR_line_MHz": 124}, "Ir": {"Vzz_1e21_V_per_m2": 23.0, "asymmetry": 0.23, "Vzz_axis": "along c", "isotope": "191Ir", "quadrupole_coupling_size_MHz": 453, "highest_NQR_line_MHz": 229}, "Ga": {"Vzz_1e21_V_per_m2": 10.0, "asymmetry": 0.23, "isotope": "69Ga", "quadrupole_coupling_size_MHz": 41.5, "highest_NQR_line_MHz": 21.0}}}, "ground_state": {"method": "r²SCAN", "program": "dft", "energy_above_hull_meV_per_atom": 4, "magnetic_order": "none"}, "notes_on_the_results": {"notes": ["By Löwdin's projections in the DFT code, Ir's d orbitals hold 7.88 electrons, and dxy + dx²−y² − (dxz + dyz)/2 − dz² is −0.05, with z along the axis of Vzz. These counts move charge from anions to cations, so they compare only between sites with like neighbours, and to about 0.03 electron. A positive imbalance makes Vzz more positive, but uneven p orbitals, which aren't counted, often outweigh it.", "The gradient at Ir is less sure than the known error says.", "At Hf1, Hf2 and Ga, a coarser mesh of k-points may change the gradient by up to a quarter, or by 0.04 × 10²¹ V/m² where it is small."]}, "run_times": {"this_property": ["r²SCAN single point with electric field gradients (8 atoms, 2,640 k-points): 84 s on 16 vCPUs (Intel Xeon).", "r²SCAN single point with electric field gradients on a coarser k-mesh as a check (8 atoms, 1,260 k-points): 3.3 min on 4 vCPUs (Intel Xeon).", "r²SCAN single point (8 atoms, 560 k-points): 22 s on 16 vCPUs (AMD EPYC).", "Together these used 41 vCPU-minutes."]}}